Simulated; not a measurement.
{"material": "amorphous Sn₆₂In₃₈ oxide", "nominal_atomic_percent": {"In": 13.52, "O": 64.41, "Sn": 22.06}, "how_its_cells_were_made": "The learned potential PET-MAD-S 1.6 cooled 6 melts of about 103 atoms (starting temperature 3400 to 3700 K) at 75 to 82 K/ps, with its pressure corrected to DFT's, to 45% of their starting temperature, and then to 300 K in a few ps. VASP, in r²SCAN+rVV10 without spin, then relaxed each glass's atoms and volume at 0 K. Springs kept the hot anions from pairing. So fast a quench leaves more disorder than a real glass has, and the composition may really crystallise or unmix.", "cell": "Number 3 of 6. One cell's values scatter about the glass's.", "atoms_in_the_cell": {"In": 14, "O": 67, "Sn": 23}, "structure": {"method": "A learned potential's quench, last relaxed in r²SCAN+rVV10 by our DFT code.", "cubic_cell_side_angstrom": 11.079, "positions_angstrom": {"In": [[0.28, 10.06, 4.6], [0.88, 10.67, 9.94], [0.02, 4.37, 6.83], [6.04, 3.13, 11.06], [3.53, 8.93, 10.33], [3.68, 0.51, 1.0], [6.37, 4.58, 7.03], [10.67, 7.84, 11.02], [7.18, 4.38, 2.67], [5.01, 6.46, 4.1], [3.32, 5.27, 10.09], [7.07, 7.94, 9.49], [1.27, 2.59, 3.36], [0.8, 1.03, 7.08]], "O": [[5.5, 8.51, 10.78], [1.59, 8.73, 3.78], [2.83, 6.41, 3.66], [8.01, 2.0, 4.0], [6.87, 6.69, 2.55], [0.3, 6.39, 8.31], [5.0, 4.93, 0.17], [4.65, 7.86, 2.52], [2.77, 3.51, 4.46], [7.14, 1.6, 10.06], [3.12, 6.72, 8.6], [5.13, 10.36, 5.96], [9.84, 9.73, 3.04], [0.17, 8.15, 6.21], [7.97, 9.18, 0.64], [5.6, 7.82, 5.56], [1.69, 5.49, 6.21], [3.91, 3.85, 8.36], [0.64, 3.95, 1.92], [2.99, 11.07, 10.14], [9.38, 5.69, 6.63], [9.13, 4.79, 3.16], [10.66, 9.95, 0.27], [1.96, 3.7, 10.23], [8.36, 7.91, 4.48], [1.39, 8.47, 9.97], [10.22, 0.15, 6.05], [4.5, 5.59, 6.17], [5.74, 0.04, 1.22], [10.25, 9.19, 8.51], [10.96, 0.96, 3.5], [7.47, 4.25, 8.93], [1.12, 1.46, 9.07], [5.38, 1.12, 4.22], [10.45, 5.3, 0.18], [5.13, 4.67, 3.11], [3.94, 1.04, 7.54], [0.97, 7.06, 1.44], [9.09, 7.01, 9.49], [9.47, 7.19, 1.59], [3.08, 1.82, 2.49], [7.15, 6.46, 10.95], [2.8, 9.65, 1.22], [1.63, 2.98, 7.13], [0.25, 1.46, 0.66], [10.85, 6.32, 4.15], [7.86, 3.93, 0.72], [4.93, 3.09, 5.76], [4.28, 9.1, 8.25], [1.61, 10.05, 7.9], [9.52, 0.77, 8.81], [6.92, 2.42, 7.24], [7.34, 10.0, 9.15], [9.63, 2.77, 6.95], [6.04, 2.55, 2.14], [9.85, 3.51, 9.66], [6.19, 6.56, 8.11], [7.11, 5.08, 5.08], [1.96, 0.09, 5.54], [2.83, 8.13, 6.33], [3.42, 6.98, 0.36], [8.12, 8.54, 7.03], [4.27, 2.14, 10.75], [7.56, 11.04, 6.25], [8.35, 0.74, 1.41], [10.98, 3.29, 4.85], [7.05, 9.92, 3.5]], "Sn": [[1.49, 7.07, 4.97], [9.59, 1.9, 5.08], [8.85, 6.0, 4.74], [3.17, 4.06, 6.39], [8.58, 5.17, 10.4], [9.78, 7.42, 7.61], [8.21, 8.44, 2.48], [3.07, 2.1, 9.16], [2.65, 7.89, 2.17], [8.81, 10.37, 7.75], [6.84, 0.78, 2.84], [3.32, 10.26, 6.81], [5.48, 6.83, 0.93], [0.21, 3.36, 11.06], [4.56, 7.32, 7.28], [6.92, 9.26, 5.42], [4.46, 2.85, 3.59], [5.67, 1.23, 6.28], [8.43, 2.44, 8.64], [7.23, 10.86, 10.96], [10.23, 0.14, 1.73], [10.75, 5.71, 2.2], [1.53, 7.94, 8.02]]}}, "density": {"method": "The volume that VASP's r²SCAN+rVV10 gave after the learned potential's quench.", "known_error": "It was 4% from the measured density (root mean square) in 45 oxide glasses and dense films.", "g_per_cm3": 6.61}, "thermal_conductivity": {"method": "Calculated by the harmonic theory of Allen and Feldman, in r²SCAN+rVV10 without spin, by our plane-wave PAW DFT code. That relaxed the cell's atoms again at its volume, to 0.003 eV/Å, and found its force constants by perturbation theory, at 500 eV and Γ. They were interpolated to 4×4×4 wavevectors, with the long-ranged forces of the Born charges. A mode's diffusivity sums its couplings to the others by the heat flux, and we gave that sum's delta function a Gaussian's standard deviation of 1 meV, which is four spacings of the lower half of the modes. The modes have Bose–Einstein statistics, and the structure is frozen at every temperature. Anharmonicity, the long free paths of sound waves, any electrons' heat and a film's interfaces are left out.", "known_error": "It usually reads low, and it failed its check on films. For about 55 bulk oxide glasses at room temperature, it gave a median 0.8 of the measured value, and 0.65 to 1.1 for eight in ten. About a quarter of those were measured as diffusivities, which we multiplied by our own heat capacities. For 19 oxide and nitride films the median was 0.8 too, but that range was 0.5 to 1.6, and it predicted the changes between one laboratory's films no better than assuming none. In–Zn and In–Ga–Zn oxides read 0.45 to 0.75, and no oxide of Hf or Zr could be checked. Other temperatures are nearly unchecked, and the cold values can be much lower still, as Si₃N₄'s was at 100 K.", "at_300_k_w_per_m_k": 0.804, "along_x_y_and_z_at_300_k_w_per_m_k": [0.794, 0.83, 0.788], "by_temperature_w_per_m_k": {"100 K": 0.44, "150 K": 0.582, "200 K": 0.683, "250 K": 0.754, "300 K": 0.804, "400 K": 0.865, "500 K": 0.898, "600 K": 0.918}}, "dielectric_response": {"method": "Perturbation theory in r²SCAN+rVV10 by our DFT code, on a shifted 2×2×2 mesh, with the ions' part from the harmonic modes at Γ. One soft mode can dominate that part in a cell.", "known_error": "These weren't themselves checked against measurements. In 356 oxide cells both constants were a median 2% above those of a method in VASP, whose static constant erred by about 25% against measured oxides. That one was 1.6 to 1.8 times too high for five of nine films with much La or Zr, and only 0.4 to 0.6 of the four highest measured constants, those of Nb₂O₅, SrTa₂O₆, LaLuO₃ and a bismuth borate.", "electronic_dielectric_constant": 4.3, "static_dielectric_constant": 14.8, "mean_born_charges_e": {"In": 3.39, "O": -2.1, "Sn": 4.05}}, "run_times": ["r²SCAN+rVV10 relaxation, perturbation theory with a field and Allen–Feldman sums in our DFT code (104 atoms): 705 s on 16 vCPUs (AMD EPYC)."]}